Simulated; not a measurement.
{"formula": "Zr3Mn", "space_group": "P4/mmm", "property": "plasma frequency and Fermi velocity", "method": {"name": "r²SCAN", "program": "The DFT code and BoltzTraP2 26.3.1", "known_error": "In our tests on 28 metals, its plasma frequencies missed the measured ones by 13% in the median and were mostly too high, most of all in the magnets Fe and FeSn, at 1.7 and 2.6 times the measured."}, "notes": ["BoltzTraP2 interpolated the bands from 330 irreducible k-points. The sums over the Fermi surface are at 300 K, without spin–orbit coupling. The plasma frequency is Drude's, unscreened. All electrons are taken to have one mean free path λ, which isn't calculated. Correlations that make electrons heavier are left out.", "These are the figures of the magnetic order that is given, and can change much with that order.", "The remaining notes are on the crystal's structure and ground state.", "r²SCAN can give a metal moments that are too large, or that the real one lacks, and can choose the wrong order."], "structure": {"cell": {"a": 3.166, "c": 8.481}, "sites": [["Zr", "1a", 0, 0, 0], ["Zr", "2h", 0.5, 0.5, 0.2712], ["Mn", "1b", 0, 0, 0.5]], "relaxed_in": "r²SCAN", "starting_structure": "a calculated one from the Alexandria database"}, "values": {"plasma_frequency_eV": 3.61, "rms_fermi_velocity_1e5_m_per_s": 3.26, "resistivity_times_mean_free_path_1e-16_ohm_m2": 13.3, "lowest_plasma_frequency_eV": 2.58, "highest_plasma_frequency_eV": 4.03, "resistivity_times_mean_free_path_along_best_axis_1e-16_ohm_m2": 10.7, "resistivity_times_mean_free_path_along_worst_axis_1e-16_ohm_m2": 25.7}, "ground_state": {"method": "r²SCAN", "program": "dft", "energy_above_hull_meV_per_atom": 77, "magnetic_order": "antiferromagnetic"}, "notes_on_the_results": {"notes": ["The plasma frequency is 4.03 eV in the ab plane and 2.58 along c, with a root mean square of 3.61. On their own k-mesh, these sums have 1.00 states per eV and atom at the Fermi level.", "The resistivity times λ is 10.7 × 10⁻¹⁶ Ω m² in the ab plane and 25.7 along c, with a harmonic mean of 13.3."]}, "run_times": {"this_property": ["r²SCAN single point with band energies, 5 runs (8 atoms, 484 k-points, spin-polarised): from 9 s (bands at 63 k-points) to 25 s (bands at 330 k-points) on 16 vCPUs, summing to 87 s.", "BoltzTraP2, band interpolation and Boltzmann transport, 3 runs (8 atoms, 22 bands): from 6 s (63 irreducible k-points) to 11 s (330 irreducible k-points) on 4 vCPUs (Intel Xeon), summing to 24 s.", "Together these used 25 vCPU-minutes."]}}